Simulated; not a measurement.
{"formula": "GdCoAl5", "space_group": "P4/mmm", "property": "electric field gradients and quadrupole couplings", "method": {"name": "r²SCAN", "program": "dft", "known_error": "In our tests on 74 crystals, none a known magnet or with a U, 83 quadrupole couplings lay typically 10% from the measured ones, but small ones can be far off, and in four salts with nearly degenerate d orbitals Fe's Mössbauer splittings were mostly 1.6 to 3 times too large."}, "notes": ["The gradients are for atoms at rest. Vzz is the tensor's principal value of largest size. A coupling is the size of eQVzz/h, for the isotope's tabulated quadrupole moment Q (Stone, IAEA, INDC(NDS)-0833, 2021). A site's number counts its element's sites in the structure's order.", "Spin–orbit coupling is left out, which can move the gradients at and beside Gd. In our tests it moved some heavy elements' by next to nothing, and Bi's in Bi₂Se₃ by over half.", "The gradient at Gd is less sure than the known error says: in our tests on three metals, Gd's was 0.4 to 1.6 times the measured one.", "The gradients are those of the magnetic state, whose order, uneven filling of the orbitals or slight distortion can give a site a gradient or an asymmetry that the structure's symmetry forbids. Where it makes a site's atoms differ, the largest is given. An NQR line leaves out the hyperfine field of that order, which would split it.", "The remaining notes are on the crystal's structure and ground state.", "r²SCAN puts the magnetic metals Cr, Fe and Co too low in energy beside many of their compounds, so one that has been made can seem unstable, most of all where that element is among its competing phases.", "r²SCAN can choose the wrong magnetic order in a metal."], "caution": "Some of these results are doubtful; see the notes after them.", "values": {"sites": {"Gd": {"Vzz_1e21_V_per_m2": -0.34, "asymmetry": 0.93, "isotope": "155Gd", "quadrupole_coupling_size_MHz": 10.3, "highest_NQR_line_MHz": 5.87}, "Co": {"Vzz_1e21_V_per_m2": null}, "Al1": {"Vzz_1e21_V_per_m2": 1.69, "asymmetry": 0.07, "Vzz_axis": "along c", "isotope": "27Al", "quadrupole_coupling_size_MHz": 5.99, "highest_NQR_line_MHz": 1.79}, "Al2": {"Vzz_1e21_V_per_m2": 4.29, "asymmetry": 0.47, "Vzz_axis": "at right angles to c", "isotope": "27Al", "quadrupole_coupling_size_MHz": 15.2, "highest_NQR_line_MHz": 4.39}}}, "structure": {"cell": {"a": 4.189, "c": 6.851}, "sites": [["Gd", "1a", 0, 0, 0], ["Co", "1b", 0, 0, 0.5], ["Al", "1c", 0.5, 0.5, 0], ["Al", "4i", 0, 0.5, 0.3129]], "relaxed_in": "r²SCAN", "starting_structure": "a calculated one from the Alexandria database"}, "ground_state": {"method": "r²SCAN", "program": "dft", "energy_above_hull_meV_per_atom": 21, "magnetic_order": "antiferromagnetic"}, "notes_on_the_results": {"notes": ["In 10²¹ V/m², Vzz comes out as −0.15 (asymmetry 0.38) at Co. That isn't given as a value, since it changes much with the k-points.", "By Löwdin's projections, Al1's p orbital along the axis of Vzz holds 0.68 electrons, and the two across it 0.73 each on average; Al2's p orbital along the axis of Vzz holds 0.55 electrons, and the two across it 0.78 each on average. These counts move charge from anions to cations, so they compare only between sites with like neighbours, and to about 0.03 electron. In our tests such counts followed large changes of a gradient, but not always those of about 10%.", "At Gd, a coarser mesh of k-points may change the gradient by up to a quarter, or by 0.04 × 10²¹ V/m² where it is small.", "Where the asymmetry is near 1, Vzz's sign and axis say little."]}, "run_times": {"this_property": ["r²SCAN single point with electric field gradients, 2 runs (14 atoms, spin-polarised): 21 s (360 k-points) and 40 s (770 k-points) on 16 vCPUs (Intel Xeon).", "r²SCAN single point (14 atoms, 360 k-points, spin-polarised): 29 s on 16 vCPUs (Intel Xeon).", "Together these used 24 vCPU-minutes."]}}